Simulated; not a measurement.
{"formula": "Na7Al3O8", "space_group": "P-1", "property": "Seebeck coefficient against doping and temperature", "of": {"carriers": "holes"}, "method": {"name": "Boltzmann equation at a constant relaxation time, on HSE06's bands with spin–orbit coupling, as our own script fitted them to its levels and r²SCAN's", "program": "The DFT code and BoltzTraP2 26.3.1", "known_error": "In our only tests with gaps over 1 eV in r²SCAN, on three oxides and TiCoSb, whose gaps reach 2.2 eV, it fell short of all 14 measured coefficients, typically by a third. Our checks add no k-points between the lines that a note describes, so a value can occasionally be off by several times what they show, above all where many bands cross near an edge, as in a supercell."}, "notes": ["Each mass is that of one parabolic band with as many holes and the same conductivity or Seebeck coefficient.", "The values without an axis are for grains of all orientations side by side. In so low a symmetry the axes are the conductivity's principal ones, which are found anew at each doping and temperature.", "While one sign of carrier conducts, the coefficient depends on how the relaxation time changes with energy, and not on its length. The second set of values has scattering in proportion to the density of states, which in doped crystals missed measurements by more, nearly always falling short, and sometimes had the wrong sign.", "Doping only moves the Fermi level in the static crystal's bands, which is crude at 10²¹ per cm³. Phonon drag and polarons are left out, and whether the crystal can be so doped or so heated isn't calculated.", "The remaining notes are on the crystal's structure and ground state.", "The gap in r²SCAN is typically 20 to 30% too narrow, by our tests."], "caution": "Some of these results are doubtful; see the notes after them.", "structure": {"cell": {"a": 5.837, "b": 7.928, "c": 11.265, "alpha": 69.42, "beta": 89.61, "gamma": 70.98}, "sites": [["Na", "2i", 0.0268, 0.209, 0.2285], ["Na", "2i", 0.0507, 0.1925, 0.7387], ["Na", "2i", 0.1264, 0.5879, 0.0564], ["Na", "2i", 0.16, 0.5978, 0.5498], ["Na", "2i", 0.2243, 0.0187, 0.0507], ["Na", "2i", 0.2436, 0.9898, 0.5561], ["Na", "2i", 0.3504, 0.4002, 0.8318], ["Al", "2i", 0.3337, 0.404, 0.3418], ["Al", "2i", 0.4324, 0.8004, 0.3633], ["Al", "2i", 0.4576, 0.8247, 0.8551], ["O", "2i", 0.0345, 0.4901, 0.2694], ["O", "2i", 0.14, 0.9072, 0.3947], ["O", "2i", 0.1774, 0.8671, 0.9179], ["O", "2i", 0.279, 0.3011, 0.0353], ["O", "2i", 0.3433, 0.2652, 0.5063], ["O", "2i", 0.4321, 0.5939, 0.3374], ["O", "2i", 0.4496, 0.7181, 0.7389], ["O", "2i", 0.477, 0.0596, 0.7749]], "relaxed_in": "r²SCAN", "starting_structure": "a measured one from the Crystallography Open Database"}, "values": {"net_doping_per_cm3": [1e+18, 1e+19, 1e+20, 1e+21], "seebeck_coefficient_microvolt_per_K": {"300 K": [755, 556, 357, 156], "600 K": [795, 597, 398, 197], "900 K": [834, 636, 437, 240]}, "seebeck_coefficient_with_scattering_by_density_of_states_microvolt_per_K": {"300 K": [751, 552, 354, 157], "600 K": [807, 608, 410, 212], "900 K": [844, 646, 448, 250]}, "seebeck_coefficient_by_axis_microvolt_per_K": {"best conducting": {"300 K": [754, 556, 357, 155], "600 K": [793, 594, 395, 194], "900 K": [826, 628, 429, 230]}, "second": {"300 K": [736, 538, 340, 169], "600 K": [812, 614, 415, 215], "900 K": [860, 662, 464, 268]}, "third": {"300 K": [778, 580, 379, 145], "600 K": [792, 594, 396, 198], "900 K": [858, 660, 462, 270]}}, "conductivity_over_relaxation_time_1e18_per_ohm_m_s": {"300 K": [0.0014, 0.014, 0.14, 1.2], "600 K": [0.0008, 0.008, 0.079, 0.71], "900 K": [0.0006, 0.006, 0.059, 0.55]}, "conductivity_over_relaxation_time_by_axis_1e18_per_ohm_m_s": {"best conducting": {"300 K": [0.0033, 0.033, 0.32, 2.8], "600 K": [0.0019, 0.019, 0.18, 1.7], "900 K": [0.0014, 0.014, 0.13, 1.2]}, "second": {"300 K": [0.0005, 0.005, 0.049, 0.41], "600 K": [0.0003, 0.003, 0.029, 0.27], "900 K": [0.00024, 0.0024, 0.024, 0.23]}, "third": {"300 K": [0.00042, 0.0042, 0.042, 0.36], "600 K": [0.00024, 0.0024, 0.024, 0.21], "900 K": [0.00019, 0.0019, 0.019, 0.18]}}, "fermi_level_below_the_valence_band_top_eV": {"300 K": [-0.19, -0.13, -0.07, 0.0], "600 K": [-0.42, -0.3, -0.18, -0.05], "900 K": [-0.65, -0.48, -0.3, -0.11]}, "conductivity_mass_in_electron_masses": {"300 K": [20, 20, 20, 24], "600 K": [35, 35, 36, 40], "900 K": [47, 47, 47, 51]}, "seebeck_mass_in_electron_masses": {"300 K": [7.6, 7.5, 7.5, 6.5], "600 K": [5.2, 5.2, 5.1, 4.7], "900 K": [4.7, 4.7, 4.6, 4.5]}, "highest_power_factor_over_relaxation_time_1e10_W_per_m_K2_s": {"300 K": 3.1, "600 K": 2.8, "900 K": 3.2}, "doping_at_that_power_factor_per_cm3": {"300 K": 6e+20, "600 K": 1e+21, "900 K": 1e+21}, "seebeck_coefficient_at_that_power_factor_microvolt_per_K": {"300 K": 200, "600 K": 197, "900 K": 240}, "gap_of_these_bands_eV": 4.51}, "ground_state": {"method": "r²SCAN", "program": "dft", "energy_above_hull_meV_per_atom": 0, "magnetic_order": "none"}, "notes_on_the_results": {"notes": ["The holes are so heavy that they may hop rather than move in bands, which the calculation assumes.", "The bands are r²SCAN's, corrected by a fit to HSE06's own levels at 37 k-points. Near the edges the fit misses a point that is left out of it by about 2 meV, on average.", "The bands have a gap of 4.51 eV, against a gap of 3.54 eV in r²SCAN with spin–orbit coupling.", "Within 0.3 eV of their top, the valence bands have maxima at the zone-boundary point k = (0, 0.5, 0) (one valley), at the zone-boundary point k = (0, 0, 0.5) (one valley, 0.04 eV lower), at the zone-boundary point k = (0.5, 0, −0.5) (one valley, 0.19 eV lower) and at the zone-boundary point k = (0.5, 0, −0.5) (one valley, 0.28 eV lower). Here k is in the reciprocal axes of the conventional cell. Valleys with a barrier of under 15 meV between them count as one. Where two bands cross, the interpolation can make the crossing look like a valley.", "The sums count the calculated bands' states within 1.2 eV of the band edges, with BoltzTraP2's limit on the Fermi function's argument (fd._FD_XMAX) set to 60. For the second set, our script finds the mean squared velocity at each energy in bins of 0.005 meV, on up to eight randomly shifted k-meshes.", "BoltzTraP2 interpolated the bands from 1,090 k-points that symmetry leaves distinct, and misses further points near the edges by about 1 meV. The crystal's lattice planes lie up to 10.5 Å apart, so each k-point near a band edge was put on a line of 16 across the zone, at right angles to those planes. As a check, the sums were repeated with lines of half as many, and with a Fourier series that is smoother from one line to the next, each time with other random shifts. That changes the given tables of Seebeck coefficients and conductivities by 2% or less, with a coefficient's size taken as at least 86 μV/K and at most 500.", "The highest power factor is sought among the dopings of 10¹⁷ to 10²¹ per cm³ that give the coefficient the carriers' own sign, and leave the Fermi level within 0.5 eV of the gap. At 600 and 900 K it is still rising at one of those limits."]}, "run_times": {"this_property": ["r²SCAN+SOC single point with band energies, 5 runs (36 atoms, 24 k-points): from 28 s (bands at 7 k-points) to 2.0 min (bands at 53 k-points) on 16 vCPUs (Intel Xeon), summing to 6.8 min.", "Gaussian-process model of a hybrid's correction to the bands, 3 runs: 1 to 2 s each on 4 vCPUs (AMD EPYC), summing to 5 s.", "HSE06+SOC single point with band energies, 5 runs (36 atoms, 12 k-points, bands at 6 k-points, light settings): 77 s to 2.0 min each on 32 vCPUs, summing to 8.4 min.", "r²SCAN+SOC single point with band energies, 14 runs (36 atoms, 24 k-points): from 80 s to 5.2 min (both of those: bands at 66 k-points) on 16 vCPUs (Intel Xeon), summing to 29 min.", "BoltzTraP2, band interpolation and Boltzmann transport, 3 runs (36 atoms, 22 bands): from 26 s (546 irreducible k-points) to 46 s (1,090 irreducible k-points) on 4 vCPUs (AMD EPYC), summing to 1.8 min.", "BoltzTraP2, band interpolation and search for valleys (36 atoms, 22 bands, 171 irreducible k-points): 5 s on 4 vCPUs (AMD EPYC).", "Together these used 14 vCPU-hours."]}}